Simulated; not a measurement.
{"formula": "PbZrO3", "space_group": "P4mm", "property": "lattice thermal conductivity", "of": {"temperature_K": 300}, "method": {"name": "harmonic phonons by finite displacements in r²SCAN", "program": "Our DFT code for the forces and phonopy 4.13 for the interpolation, with our own scripts for the force constants and sums", "known_error": "In our tests of r²SCAN, 11 of 136 crystals with a measured structure had an imaginary mode, and in 7 crystals whose lowest mode was at 20i to 73i cm⁻¹, VASP's lay within 9 cm⁻¹ of it."}, "notes": ["The vibrations are calculated without spin–orbit coupling, which can shift them with such heavy atoms.", "The remaining notes are on the crystal's structure and ground state.", "The gap in r²SCAN is typically 20 to 30% too narrow, by our tests.", "With spin–orbit coupling a gap in r²SCAN is usually too narrow, so it needn't be nearer the real one than the gap without."], "caution": "Some of these results are doubtful; see the notes after them.", "values": {"conductivity_W_per_m_K": null}, "structure": {"cell": {"a": 4.134, "c": 4.281}, "sites": [["Pb", "1a", 0, 0, 0], ["Zr", "1b", 0.5, 0.5, 0.4279], ["O", "1b", 0.5, 0.5, 0.8878], ["O", "2c", 0.5, 0, 0.3483]], "relaxed_in": "r²SCAN", "starting_structure": "a calculated one from the Open Quantum Materials Database"}, "ground_state": {"method": "r²SCAN", "program": "our DFT code", "energy_above_hull_meV_per_atom": 48, "magnetic_order": "none"}, "notes_on_the_results": {"notes": ["No conductivity was calculated, since the Boltzmann equation needs every phonon to be real.", "There are imaginary modes at 9 of the 10 wavevectors that were calculated. The lowest calculated mode is 77i cm⁻¹ at A. It has 100% of its kinetic energy on O, and moves the atoms mostly perpendicular to c. O moves furthest. So the crystal would distort at 0 K, unless zero-point motion prevents it. Heat can make such a structure stable, which harmonic phonons can't show.", "The remaining notes are on the crystal's structure and ground state.", "Another structure of this formula, a measured one (COD 2003071) in space group Pbam, lies 14 meV per atom below the crystal."]}, "run_times": {"this_property": ["Our DFT code, r²SCAN single point, 29 runs: from 8 s (5 atoms, 256 k-points) to 25 s (10 atoms, 128 k-points) on 4 vCPUs (AMD EPYC), summing to 8.8 min.", "Our DFT code, r²SCAN single point, 28 runs (20 atoms, 64 k-points): 9 to 34 s each on 16 vCPUs, summing to 6.0 min.", "Our DFT code, r²SCAN DFPT permittivity and Born charges with their ground state (5 atoms, 128 k-points, further k-points of its own for the field's response): 16 s on 4 vCPUs (AMD EPYC).", "phonopy, phonon spectrum and thermal properties from given force constants (5 atoms): 1 s on 4 vCPUs (AMD EPYC).", "phonopy, phonon density of states from given force constants (5 atoms): 1 s on 4 vCPUs (AMD EPYC).", "Together these used 2.2 vCPU-hours."]}}